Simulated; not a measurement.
{"formula": "Pd8InP2", "space_group": "C2/m", "property": "orbital make-up of the electronic states", "method": {"name": "r²SCAN, with Löwdin's projections of the states", "program": "our DFT code", "known_error": "In our tests on 61 crystals, our DFT code and VASP agreed within 0.05 eV on a centre and 1 point on a share nine times in ten, but another choice of orbitals often changes a share by 10 to 60% of itself, and typically moves a centre by 0.1 eV, or by 0.3 for an early metal's d and 0.7 for a metal's p."}, "notes": ["Our DFT code projects the states on free atoms' orbitals, made orthogonal by Löwdin's method, and our own script averages over energy, so counts and shares are approximate.", "A shell's centre is the mean energy of the middle 80% of its filled states, over all its element's atoms, and its marks are the means around their 10% and 90% points. Its count includes its share of the bonds, so a formally empty shell has one too.", "Energies are from the Fermi level, and states are counted down to −12 eV, or −17 for In 5s, In 5p and P 3p. A shell may have gaps between its marks, so its centre is a mean and needn't be a level. Weight in a distant band can pull a mark far out, and the centre too.", "Densities of states are of both spins, and are converged to about 5%, except beside narrow peaks and in dips. Those at the Fermi level are averaged over about 0.1 eV, so beside a steep edge they take in its tail.", "The rest of the states lies in shells that aren't named, such as most elements' outer s, or in no orbital, as between the atoms. Most metals' empty p shells aren't projected on, so their neighbours' counts and shares take in part of that weight.", "These states are calculated without spin–orbit coupling, which would split In 5p."], "values": {"filled_shells": {"Pd 4d": {"electrons_per_atom": 9.2, "centre_eV": -3.16, "lower_mark_eV": -5.4, "upper_mark_eV": -1.4}, "In 5s": {"electrons_per_atom": 1.2, "centre_eV": -6.28, "lower_mark_eV": -7.7, "upper_mark_eV": -1.5}, "In 5p": {"electrons_per_atom": 2.0, "centre_eV": -3.45, "lower_mark_eV": -5.7, "upper_mark_eV": -0.7}, "P 3p": {"electrons_per_atom": 3.4, "centre_eV": -5.52, "lower_mark_eV": -7.2, "upper_mark_eV": -1.1}}, "states_at_the_fermi_level_per_eV_per_atom": 0.33, "mean_states_per_eV_per_atom_in_ranges_from_the_fermi_level": {"−1.5 to 0 eV": 0.63, "−0.3 to 0 eV": 0.33, "0 to 0.3 eV": 0.34, "0 to 1.5 eV": 0.33}, "shares_at_the_fermi_level_percent": {"Pd 4d": 51, "P 3p": 21, "In 5p": 10, "In 5s": 2, "the rest": 17}, "states_at_the_fermi_level_per_eV_per_atom_of_its_element": {"Pd 4d": 0.23, "In 5s": 0.07, "In 5p": 0.35, "P 3p": 0.38}}, "structure": {"cell": {"a": 7.373, "b": 10.762, "c": 4.384, "beta": 104.31}, "sites": [["Pd", "4g", 0, 0.2509, 0], ["Pd", "4i", 0.3836, 0, 0.1926], ["Pd", "8j", 0.1945, 0.1314, 0.5888], ["In", "2a", 0, 0, 0], ["P", "4h", 0, 0.3228, 0.5]], "relaxed_in": "r²SCAN", "starting_structure": "a calculated one from the Alexandria database"}, "ground_state": {"method": "r²SCAN", "program": "our DFT code", "energy_above_hull_meV_per_atom": 42, "magnetic_order": "none"}, "notes_on_the_results": {"notes": ["Within 1.5 eV of the Fermi level the density of states, per eV and atom and averaged over about 0.1 eV, is highest (1.30) at −1.25 eV. Within 1.5 eV of the Fermi level it is lowest (0.26) at +1.35 eV."]}, "run_times": {"this_property": ["Our DFT code, r²SCAN single point with density of states (11 atoms, 324 k-points, 1,936-point k-mesh for the density of states): 30 s on 16 vCPUs (AMD EPYC)."]}}